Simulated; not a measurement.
{"formula": "Ni2ZrSn", "space_group": "Fm-3m", "property": "Bader charges", "method": {"name": "r²SCAN, with Bader's analysis of the density", "program": "our DFT code", "known_error": "In our tests on over 100 crystals, our DFT code's and VASP's mean charges of an element differed by 0.01 e in the median, and by about 0.3 e at most, in perchlorates, where our DFT code's match a calculation with all the electrons."}, "notes": ["A Bader charge is not an oxidation state: in a salt it's usually smaller, and in an alloy it also counts how the atoms share the space.", "Our own script averages the atoms' charges, and gives any maximum of the density on a bond between two like atoms of a non-metal or metalloid to those atoms.", "Electrons between the atoms, as in an electride, count as an atom's unless the density has a maximum there.", "The values leave out spin–orbit coupling.", "The remaining notes are on the crystal's structure and ground state.", "A real form can lie above another if it is made at high pressure or temperature. DFT can also misrank two forms, as r²SCAN puts rutile above anatase, and hcp Co above bcc."], "values": {"mean_charges_e": {"Ni": -0.68, "Zr": 1.5, "Sn": -0.14}, "mean_basin_volumes_Å3": {"Ni": 14.5, "Zr": 13.4, "Sn": 19.1}}, "structure": {"cell": {"a": 6.264}, "sites": [["Ni", "8c", 0.25, 0.25, 0.25], ["Zr", "4a", 0, 0, 0], ["Sn", "4b", 0.5, 0.5, 0.5]], "relaxed_in": "r²SCAN", "starting_structure": "a measured one from the Crystallography Open Database"}, "ground_state": {"method": "r²SCAN", "program": "our DFT code", "energy_above_hull_meV_per_atom": 76, "magnetic_order": "none"}, "notes_on_the_results": {"notes": ["The remaining notes are on the crystal's structure and ground state.", "Another structure of this formula, one from Alexandria in space group P6_3/mmc, lies 31 meV per atom below the crystal."]}, "run_times": {"this_property": ["Our DFT code, r²SCAN single point with Bader charges (4 atoms, 15×15×15 k-mesh): 20 s on 4 vCPUs (Intel Xeon)."]}}